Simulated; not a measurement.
{"formula": "Sr4As2O", "space_group": "I4/mmm", "property": "quasiparticle band gap", "method": {"name": "G₀W₀ from r²SCAN, without phonons or spin–orbit coupling, but for the values that name the coupling", "program": "dft", "known_error": "In our tests on 25 oxides such as SnO₂, CaO and LaAlO₃, G₀W₀ from r²SCAN missed 12 measured band gaps by 0.4 eV on average, either way, and lay 0.3 above 13 edges of absorption."}, "notes": ["For the gap with spin–orbit coupling, each band edge is moved as the coupling moves it in r²SCAN.", "The DFT code gives the quasiparticle levels, and our own scripts extrapolate them in plane waves and k-points and interpolate them onto a denser mesh of k-points.", "Coordinates of k are in the reciprocal axes of the conventional cell."], "structure": {"cell": {"a": 4.827, "c": 16.284}, "sites": [["Sr", "4c", 0, 0.5, 0], ["Sr", "4e", 0, 0, 0.1731], ["As", "4e", 0, 0, 0.364], ["O", "2a", 0, 0, 0]], "relaxed_in": "r²SCAN+rVV10", "starting_structure": "a calculated one from the Materials Project"}, "values": {"band_gap_eV": 2.4, "gap_type": "indirect, but nearly direct", "valence_top_at": "Γ", "conduction_bottom_at": "zone-boundary point k = (0, 0, 1)", "least_direct_gap_eV": 2.46, "least_direct_gap_at": "zone-boundary point k = (0, 0, 1)", "numerical_error_eV": 0.08, "quasiparticle_weight_at_valence_top": 0.76, "quasiparticle_weight_at_conduction_bottom": 0.79, "gap_between_the_same_states_in_r²SCAN_eV": 1.54, "gap_between_the_same_states_with_bare_exchange_eV": 7.0, "band_gap_with_spin_orbit_eV": 2.32, "least_direct_gap_with_spin_orbit_eV": 2.38}, "ground_state": {"method": "r²SCAN+rVV10", "program": "dft", "energy_above_hull_meV_per_atom": 0, "band_gap_eV": 1.51, "magnetic_order": "none"}, "notes_on_the_results": {"notes": ["G₀W₀ starts from r²SCAN without rVV10, whose gap on this structure is 1.54 eV.", "On 32 k-points, with the screening and the empty bands cut off at 100 eV, G₀W₀'s gap is an unconverged 2.11 eV. Extrapolating the mesh, from 18 and 32 points, changes that by +0.07 eV. Extrapolating the basis, by runs with harder PAW files and cutoffs of up to 260 eV on a coarser mesh, and by a remainder that is fitted to higher cutoffs in small cells, changes it by +0.22 eV. The numerical error is about ±0.08 eV, mostly from the k-mesh."]}, "run_times": {"this_property": ["G₀W₀@r²SCAN quasiparticle energies with their ground state, 5 runs (7 atoms): from 17 s (2×2×2 k-mesh, 469 bands, 100 eV screening cutoff) to 36 s (2×2×2 k-mesh, 951 bands, 165 eV screening cutoff) on 4 vCPUs (AMD EPYC), summing to 2.0 min.", "G₀W₀@r²SCAN quasiparticle energies with their ground state (7 atoms, 2×2×2 k-mesh, 1,844 bands, 260 eV screening cutoff): 34 s on 16 vCPUs (AMD EPYC).", "r²SCAN+rVV10 single point with band energies (7 atoms, 75 k-points, bands at 8 k-points): 7 s on 4 vCPUs (AMD EPYC).", "r²SCAN single point, 2 runs (7 atoms): 6 s (75 k-points) and 7 s (243 k-points) on 4 vCPUs (AMD EPYC).", "r²SCAN single point with band energies, 2 runs (7 atoms, 75 k-points): 6 s (bands at 6 k-points) and 13 s (bands at 39 k-points) on 4 vCPUs (AMD EPYC).", "r²SCAN+SOC single point with band energies (7 atoms, 75 k-points, with a search for the band edges over many further k-points): 9 s on 16 vCPUs (AMD EPYC).", "Together these used 22 vCPU-minutes."]}}